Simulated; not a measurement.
{"formula": "Zn4Si2O7(OH)2·H2O", "space_group": "Imm2", "property": "the elastic constants, and the bulk, shear and Young's moduli, in a hybrid", "method": {"name": "small strains in a hybrid, starting from the crystal as relaxed in HSEsol", "program": "dft", "run_in": "HSEsol", "in_general": "The crystal is strained slightly along each independent direction, in the hybrid that relaxed it and its own magnetic order. Each cell's atoms are relaxed on a coarse k-mesh, and r²SCAN's change of stress on a fine one corrects for that, except in a magnetic or correlated insulator, or where a strain nearly closes r²SCAN's gap. The moduli are Hill's means at 0 K. The DFT code relaxes the crystal and each strained cell's atoms, and gives the stresses. Our own scripts combine them and fit the constants."}, "values": {"bulk_modulus_in_GPa": null, "shear_modulus_in_GPa": null, "Young's_modulus_in_GPa": null}, "structure": {"cell": {"a": 8.38, "b": 10.673, "c": 5.053}, "sites": [["Zn", "8e", 0.2031, 0.162, 0], ["H", "4c", 0.3781, 0, 0.1751], ["H", "4c", 0.4106, 0, 0.6504], ["Si", "4d", 0, 0.1465, 0.5071], ["O", "2a", 0, 0, 0.5945], ["O", "2b", 0, 0.5, 0.0284], ["O", "4c", 0.3044, 0, 0.0277], ["O", "4d", 0, 0.1645, 0.1902], ["O", "8e", 0.1601, 0.2063, 0.6344]], "relaxed_in": "HSEsol", "starting_structure": "a measured one from the Crystallography Open Database"}, "notes_on_the_results": {"notes": ["There are no elastic constants in HSEsol. The strained cells are first relaxed in r²SCAN, from the hybrid's structure. There a strain of about 1% moves atoms by up to 0.46 Å, too far for the stresses to be taken as linear in it. So in that functional, and at that lattice, the crystal is very soft along that motion, or unstable."]}, "run_times": {"this_calculation": ["r²SCAN relaxation in a fixed cell for the elastic constants, 7 runs (20 atoms, 96 k-points): from 50 s (7 steps) to 2.1 min (13 steps) on 16 vCPUs, summing to 11 min."]}}